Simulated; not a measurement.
{"formula": "Cu2In2O5", "space_group": "Pna2_1", "property": "phonon spectrum", "method": {"name": "harmonic phonons by finite displacements in r²SCAN", "program": "The DFT code for the forces and phonopy 4.13 for the interpolation, with our own scripts for the force constants and sums", "known_error": "In our tests of r²SCAN on magnetic insulators, mostly with a U, the highest optical frequency at Γ, without any longitudinal shift, was typically 1% from the measured one and at worst 35% (17 crystals), and the entropy, which lacks the spins' part, up to 22% too low (4)."}, "notes": ["The force constants are from frozen waves at 12 distinct wavevectors, on a superlattice that is at least 13 Å across.", "The LO–TO splitting is from Born charges and ε∞ found by perturbation theory with PBEsol+U, on the crystal as relaxed in PBEsol+U, with a U of 7 eV on Cu, so the longitudinal modes and the highest frequency are less sure than the rest.", "The optical frequencies at Γ are without the shift of the longitudinal modes.", "The sums over the modes are given whether or not the crystal survives to each temperature, and leave out anharmonicity, thermal expansion and the spins' part.", "An instability between the calculated wavevectors could be missed, as could a weak one to a uniform strain.", "The Debye temperature is that of a Debye spectrum with the same mean frequency, and can lie far from the usual one, which rests on the sound waves.", "The dispersion's lines are in the reciprocal axes of the conventional cell, and run from Γ up to the wave that doubles the primitive cell. A point with * is interpolated, which is least sure for the lowest branches, and can make a real mode imaginary. At ζ = 0 the longitudinal modes have their shift for that direction. Only the lowest and the highest modes are listed, and … stands for the rest.", "Wavevectors q are in the reciprocal axes of the conventional cell.", "The remaining notes are on the crystal's structure and ground state.", "r²SCAN can choose the wrong magnetic order, or give one to a crystal that really has none."], "caution": "The crystal's structure or ground state is in some doubt; see the notes after the results.", "structure": {"cell": {"a": 10.577, "b": 3.296, "c": 12.3}, "sites": [["Cu", "4a", 0.0095, 0.1627, 0], ["Cu", "4a", 0.24, 0.3471, 0.1062], ["In", "4a", 0.0384, 0.291, 0.7181], ["In", "4a", 0.2116, 0.2888, 0.3885], ["O", "4a", 0.071, 0.2112, 0.1503], ["O", "4a", 0.0775, 0.7758, 0.3594], ["O", "4a", 0.1244, 0.1897, 0.5528], ["O", "4a", 0.1724, 0.7915, 0.7467], ["O", "4a", 0.1787, 0.2955, 0.9557]], "relaxed_in": "r²SCAN", "starting_structure": "a measured one from the Crystallography Open Database"}, "values": {"has_imaginary_modes": false, "highest_frequency_cm-1": 636, "optical_frequencies_at_gamma_cm-1": [67, 69, 70, 74, 81, 88, 92, 93, 93, 95, 100, 110, 110, 118, 118, 121, 121, 132, 132, 132, 137, 145, 148, 148, 150, 156, 168, 170, 176, 183, 193, 195, 210, 212, 213, 214, 219, 236, 237, 238, 238, 259, 261, 261, 272, 309, 312, 312, 315, 315, 321, 331, 334, 339, 346, 346, 348, 352, 353, 356, 359, 361, 369, 374, 375, 381, 395, 404, 404, 406, 406, 410, 417, 421, 424, 426, 435, 437, 445, 452, 454, 460, 476, 477, 477, 478, 526, 528, 528, 538, 542, 546, 549, 550, 553, 566, 590, 604, 605, 619, 622, 630, 631, 633, 634], "highest_longitudinal_frequency_at_gamma_cm-1": 636, "frequencies_at_zone_boundary_cm-1": {"q = (1/2, 0, 0)": [35, 35, 51, 51, 70, 70, 80, 80, 86, 86, 92, 92, 98, 98, 105, 105, 119, 119, 121, 121, 134, 134, 135, 135, 144, 144, 147, 147, 165, 165, 177, 177, 188, 188, 197, 197, 199, 199, 227, 227, 237, 237, 243, 243, 262, 262, 264, 264, 308, 308, 315, 315, 324, 324, 328, 328, 344, 344, 350, 350, 350, 350, 357, 357, 368, 368, 376, 376, 387, 387, 403, 403, 406, 406, 417, 417, 420, 420, 429, 429, 445, 445, 448, 448, 475, 475, 502, 502, 509, 509, 533, 533, 546, 546, 551, 551, 556, 556, 560, 560, 620, 620, 625, 625, 631, 631, 634, 634], "q = (0, 0, 1/2)": [38, 38, 45, 45, 69, 69, 85, 85, 89, 89, 91, 91, 97, 97, 107, 107, 118, 118, 121, 121, 127, 127, 141, 141, 143, 143, 150, 150, 159, 159, 161, 161, 193, 193, 210, 210, 216, 216, 221, 221, 231, 231, 247, 247, 256, 256, 268, 268, 310, 310, 314, 314, 320, 320, 332, 332, 347, 347, 347, 347, 354, 354, 357, 357, 369, 369, 369, 369, 382, 382, 400, 400, 410, 410, 416, 416, 424, 424, 440, 440, 446, 446, 457, 457, 464, 464, 479, 479, 526, 526, 533, 533, 540, 540, 548, 548, 558, 558, 592, 592, 605, 605, 622, 622, 631, 631, 633, 633], "q = (1/2, 0, 1/2)": [49, 49, 49, 49, 66, 66, 66, 66, 94, 94, 94, 94, 112, 112, 112, 112, 121, 121, 121, 121, 130, 130, 130, 130, 144, 144, 144, 144, 157, 157, 157, 157, 194, 194, 194, 194, 224, 224, 224, 224, 237, 237, 237, 237, 264, 264, 264, 264, 310, 310, 310, 310, 328, 328, 328, 328, 350, 350, 350, 350, 353, 353, 353, 353, 368, 368, 368, 368, 394, 394, 394, 394, 414, 414, 414, 414, 419, 419, 419, 419, 458, 458, 458, 458, 482, 482, 482, 482, 523, 523, 523, 523, 548, 548, 548, 548, 559, 559, 559, 559, 622, 622, 622, 622, 633, 633, 633, 633], "q = (0, 1/2, 1/2)": [81, 81, 93, 93, 103, 103, 105, 105, 117, 117, 121, 121, 126, 126, 132, 132, 134, 134, 140, 140, 149, 149, 154, 154, 164, 164, 169, 169, 179, 179, 186, 186, 200, 200, 205, 205, 219, 219, 233, 233, 253, 253, 258, 258, 263, 263, 275, 275, 315, 315, 352, 352, 354, 354, 357, 357, 361, 361, 380, 380, 393, 393, 401, 401, 403, 403, 408, 408, 416, 416, 429, 429, 435, 435, 438, 438, 453, 453, 459, 459, 466, 466, 473, 473, 484, 484, 493, 493, 496, 496, 511, 511, 517, 517, 524, 524, 537, 537, 543, 543, 587, 587, 596, 596, 601, 601, 610, 610], "q = (0, 1/2, 0)": [84, 84, 91, 91, 105, 105, 105, 105, 115, 115, 123, 123, 127, 127, 129, 129, 133, 133, 141, 141, 149, 149, 153, 153, 168, 168, 171, 171, 173, 173, 188, 188, 194, 194, 207, 207, 220, 220, 235, 235, 252, 252, 258, 258, 263, 263, 276, 276, 318, 318, 348, 348, 352, 352, 358, 358, 367, 367, 374, 374, 393, 393, 397, 397, 402, 402, 404, 404, 420, 420, 430, 430, 437, 437, 440, 440, 458, 458, 462, 462, 465, 465, 467, 467, 485, 485, 491, 491, 495, 495, 512, 512, 518, 518, 524, 524, 534, 534, 545, 545, 586, 586, 596, 596, 601, 601, 610, 610], "q = (1/2, 1/2, 0)": [86, 86, 90, 90, 104, 104, 105, 105, 115, 115, 116, 116, 124, 124, 132, 132, 137, 137, 141, 141, 153, 153, 156, 156, 165, 165, 166, 166, 174, 174, 179, 179, 211, 211, 216, 216, 222, 222, 226, 226, 244, 244, 245, 245, 272, 272, 278, 278, 327, 327, 336, 336, 354, 354, 357, 357, 366, 366, 366, 366, 399, 399, 402, 402, 405, 405, 410, 410, 420, 420, 423, 423, 434, 434, 448, 448, 454, 454, 457, 457, 467, 467, 468, 468, 487, 487, 490, 490, 499, 499, 503, 503, 523, 523, 527, 527, 534, 534, 541, 541, 586, 586, 597, 597, 603, 603, 609, 609], "q = (1/2, 1/2, 1/2)": [86, 86, 88, 88, 103, 103, 105, 105, 114, 114, 116, 116, 129, 129, 132, 132, 138, 138, 140, 140, 152, 152, 158, 158, 161, 161, 164, 164, 178, 178, 183, 183, 210, 210, 217, 217, 222, 222, 223, 223, 243, 243, 246, 246, 273, 273, 276, 276, 327, 327, 330, 330, 356, 356, 356, 356, 370, 370, 372, 372, 397, 397, 401, 401, 411, 411, 411, 411, 420, 420, 424, 424, 436, 436, 436, 436, 447, 447, 454, 454, 474, 474, 477, 477, 484, 484, 487, 487, 502, 502, 502, 502, 520, 520, 527, 527, 538, 538, 539, 539, 590, 590, 590, 590, 607, 607, 607, 607]}, "dispersion_cm-1": {"(ζ, 0, 0)": {"ζ = 0": [0, 0, 0, 67, 69, 70, 74, 81, 88, 91, 93, 93, 95, 100, 109, 110, 118, "…", 628, 629, 631, 633, 634], "ζ = 1/4*": [17, 26, 44, 58, 68, 72, 74, 78, 83, 88, 89, 92, 99, 102, 104, "…", 628, 629, 629, 632, 635], "ζ = 1/2": [35, 35, 51, 51, 69, 69, 80, 80, 86, 86, 92, 92, 98, 98, 105, 105, 119, 119, 121, 121, 134, 134, 135, 135, 144, 144, 147, 147, 165, 165, "…", 560, 560, 620, 620, 625, 625, 631, 631, 634, 634]}, "(0, ζ, 0)": {"ζ = 0": [0, 0, 0, 67, 69, 70, 74, 81, 88, 92, 93, 93, 95, 100, 109, 110, 118, "…", 623, 630, 631, 633, 636], "ζ = 1/4": [60, 67, 88, 91, 91, 95, 97, 101, 103, 105, 111, 113, 114, 118, 119, "…", 609, 612, 616, 620, 621], "ζ = 1/2": [84, 84, 91, 91, 105, 105, 105, 105, 115, 115, 123, 123, 127, 127, 129, 129, 133, 133, 141, 141, 149, 149, 153, 153, 168, 168, 171, 171, 173, 173, "…", 545, 545, 586, 586, 596, 596, 601, 601, 610, 610]}, "(0, 0, ζ)": {"ζ = 0": [0, 0, 0, 67, 70, 70, 74, 83, 88, 91, 93, 93, 96, 100, 109, 110, 118, "…", 623, 629, 631, 633, 634], "ζ = 1/4*": [19, 23, 42, 55, 67, 70, 72, 83, 88, 90, 93, 95, 98, 108, 109, "…", 622, 630, 631, 633, 633], "ζ = 1/2": [38, 38, 45, 45, 69, 69, 85, 85, 89, 89, 91, 91, 97, 97, 107, 107, 118, 118, 121, 121, 127, 127, 141, 141, 143, 143, 149, 149, 159, 159, "…", 592, 592, 605, 605, 622, 622, 631, 631, 633, 633]}}, "density_of_states": {"bin_width_cm-1": 40, "percent_of_modes": [0, 2, 11, 11, 7, 8, 5, 1, 9, 8, 9, 8, 5, 8, 2, 6]}, "mean_frequency_cm-1": 325, "mean_frequency_by_element_cm-1": {"Cu": 212, "In": 170, "O": 431}, "debye_temperature_of_the_mean_frequency_K": 623, "widest_gap_cm-1": 30, "branch_groups": [{"branches": 48, "range_cm-1": [0, 278], "kinetic_energy_percent": {"In": 47, "Cu": 42, "O": 11}}, {"branches": 60, "range_cm-1": [308, 636], "kinetic_energy_percent": {"O": 91}}], "zero_point_energy_meV_per_atom": 60.4, "vibrational_free_energy_meV_per_atom": {"50 K": 60, "100 K": 59, "200 K": 49, "298 K": 31, "600 K": -60, "1000 K": -238}, "vibrational_entropy_J_per_K_mol_atoms": {"50 K": 1.4, "100 K": 5.2, "200 K": 13.6, "298 K": 20.8, "600 K": 36.2, "1000 K": 48.4}, "isochoric_heat_capacity_J_per_K_mol_atoms": {"50 K": 3.2, "100 K": 8.4, "200 K": 16.0, "298 K": 19.9, "600 K": 23.5, "1000 K": 24.4}, "isochoric_specific_heat_at_298_K_J_per_g_K": 0.41, "mean_on_site_force_constant_N_per_m": {"Cu": 224, "In": 247, "O": 189}, "rms_displacement_along_one_axis_at_298_K_Å": {"Cu": 0.077, "In": 0.067, "O": 0.077}, "rms_displacement_along_one_axis_at_0_K_Å": {"Cu": 0.041, "In": 0.033, "O": 0.054}, "rms_displacement_by_axis_at_298_K_Å": {"Cu": {"a": 0.068, "b": 0.094, "c": 0.067}, "In": {"a": 0.069, "b": 0.065, "c": 0.068}, "O": {"a": 0.074, "b": 0.083, "c": 0.073}}}, "ground_state": {"method": "r²SCAN", "program": "dft", "energy_above_hull_meV_per_atom": 25, "magnetic_order": "antiferromagnetic"}, "notes_on_the_results": {"notes": ["The zone's boundary is listed only where a wave doubles the cell. The softest mode there has 55% of its kinetic energy on In, 27% on Cu and 18% on O, and moves the atoms mostly along b.", "The forces are those of its calculated antiferromagnetic order at 0 K.", "The remaining notes are on the crystal's structure and ground state.", "Without a U, the gap in r²SCAN of a compound with moments on an open d shell can be several times too narrow."]}, "run_times": {"this_property": ["r²SCAN single point, 246 runs (spin-polarised): from 51 s (36 atoms, 64 k-points) to 4.5 min (72 atoms, 32 k-points) on 16 vCPUs, summing to 11 h.", "r²SCAN single point, 109 runs (144 atoms, 16 k-points, spin-polarised): 3.5 to 16 min each on 16 vCPUs, summing to 11 h.", "PBEsol+U single point, 2 runs (36 atoms, 24 k-points, spin-polarised): 78 to 81 s each on 4 vCPUs (AMD EPYC).", "PBEsol+U single point (36 atoms, 108 k-points, spin-polarised): 72 s on 16 vCPUs (AMD EPYC).", "PBEsol+U search for the lowest filling of the orbitals (36 atoms, 6 k-points, spin-polarised, light settings): 47 s on 4 vCPUs (AMD EPYC).", "PBEsol+U relaxation (36 atoms, 24 k-points, spin-polarised, 6 steps): 53 s on 16 vCPUs (AMD EPYC).", "PBEsol+U single point with band energies, 2 runs (36 atoms, 108 k-points, spin-polarised): 74 s (bands at 10 k-points) and 1.7 min (bands at 56 k-points) on 16 vCPUs (AMD EPYC).", "PBEsol+U DFPT permittivity and Born charges with their ground state (36 atoms, 56 k-points, 224-point k-mesh for the field's response in a reduced basis, spin-polarised): 19 min on 32 vCPUs (AMD EPYC).", "phonopy, phonon spectrum and thermal properties from given force constants (36 atoms): 7 s on 4 vCPUs (AMD EPYC).", "phonopy, phonon density of states from given force constants (36 atoms): 4 s on 4 vCPUs (AMD EPYC).", "phonopy, phonon dispersion from given force constants (36 atoms): 2 s on 4 vCPUs (AMD EPYC).", "Together these used 355 vCPU-hours."]}}